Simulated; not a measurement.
{"formula": "LuFe2B2", "space_group": "I4/mmm", "property": "orbital make-up of the electronic states", "method": {"name": "r²SCAN, with Löwdin's projections of the states", "program": "our DFT code", "known_error": "In our tests on 61 crystals, our DFT code and VASP agreed within 0.05 eV on a centre and 1 point on a share nine times in ten, but another choice of orbitals often changes a share by 10 to 60% of itself, and typically moves a centre by 0.1 eV, or by 0.3 for an early metal's d and 0.7 for a metal's p."}, "notes": ["Our DFT code projects the states on free atoms' orbitals, made orthogonal by Löwdin's method, and our own script averages over energy, so counts and shares are approximate.", "A shell's centre is the mean energy of the middle 80% of its filled states, over all its element's atoms, and its marks are the means around their 10% and 90% points. Its count includes its share of the bonds, so a formally empty shell has one too.", "Energies are from the Fermi level, and states are counted down to −12 eV, or −17 for Lu 5d and B 2p. A shell may have gaps between its marks, so its centre is a mean and needn't be a level. Weight in a distant band can pull a mark far out, and the centre too.", "Densities of states are of both spins, and are converged to about 5%, except beside narrow peaks and in dips. Those at the Fermi level are averaged over about 0.1 eV, so beside a steep edge they take in its tail.", "The rest of the states lies in shells that aren't named, such as most elements' outer s, or in no orbital, as between the atoms. Most metals' empty p shells aren't projected on, so their neighbours' counts and shares take in part of that weight.", "The d shell of Lu is wide enough to take in part of the neighbours' states, so its weight in the filled states and at the Fermi level can be too high.", "r²SCAN puts Lu's filled 4f levels too high, so their centre is too shallow.", "These states are calculated without spin–orbit coupling, which would split Lu 4f.", "The remaining notes are on the crystal's structure and ground state.", "r²SCAN puts the magnetic metals Cr, Fe and Co too low in energy beside many of their compounds, so one that has been made can seem unstable, most of all where that element is among its competing phases.", "r²SCAN can give a metal moments that are too large, or that the real one lacks, and can choose the wrong order."], "structure": {"cell": {"a": 3.436, "c": 9.322}, "sites": [["Lu", "2a", 0, 0, 0], ["Fe", "4d", 0, 0.5, 0.25], ["B", "4e", 0, 0, 0.394]], "relaxed_in": "r²SCAN", "starting_structure": "a calculated one from the Materials Project"}, "values": {"filled_shells": {"Lu 5d": {"electrons_per_atom": 2.3, "centre_eV": -3.73, "lower_mark_eV": -8.5, "upper_mark_eV": -0.8}, "Lu 4f": {"electrons_per_atom": 14.0, "centre_eV": -3.89, "lower_mark_eV": -4.0, "upper_mark_eV": -3.7}, "Fe 3d": {"electrons_per_atom": 6.7, "centre_eV": -2.61, "lower_mark_eV": -4.8, "upper_mark_eV": -0.9}, "B 2p": {"electrons_per_atom": 2.6, "centre_eV": -3.41, "lower_mark_eV": -6.5, "upper_mark_eV": -1.0}}, "states_at_the_fermi_level_per_eV_per_atom": 0.31, "mean_states_per_eV_per_atom_in_ranges_from_the_fermi_level": {"−1.5 to 0 eV": 0.56, "−0.3 to 0 eV": 0.34, "0 to 0.3 eV": 0.3, "0 to 1.5 eV": 0.6}, "shares_at_the_fermi_level_percent": {"Fe 3d": 48, "B 2p": 26, "Lu 5d": 18, "Lu 4f": 1, "the rest": 8}, "states_at_the_fermi_level_per_eV_per_atom_of_its_element": {"Lu 5d": 0.28, "Lu 4f": 0.008, "Fe 3d": 0.38, "B 2p": 0.21}}, "ground_state": {"method": "r²SCAN", "program": "our DFT code", "energy_above_hull_meV_per_atom": 43, "magnetic_order": "ferromagnetic"}, "notes_on_the_results": {"notes": ["Within 1.5 eV of the Fermi level the density of states, per eV and atom and averaged over about 0.1 eV, is highest (1.03) at +1.15 eV. Within 1.5 eV of the Fermi level it is lowest (0.30) at +0.15 eV."]}, "run_times": {"this_property": ["Our DFT code, r²SCAN single point with density of states (5 atoms, 11×11×11 k-mesh, 20×20×20 k-mesh for the density of states, spin-polarised): 27 s on 16 vCPUs (AMD EPYC)."]}}